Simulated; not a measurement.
{"formula": "BaHgS2", "space_group": "Pmc2_1", "property": "an insulator's quasiparticle gap, as photoemission measures it", "method": {"name": "G₀W₀, starting from the crystal as relaxed in r²SCAN+rVV10", "program": "dft", "settings": {"start": "HSE06"}, "as_run": ["G₀W₀ from HSE06, by the DFT code, on the structure that r²SCAN+rVV10 relaxed in the DFT code, with the screening's full dependence on frequency and without spin–orbit coupling or phonons."], "by_quantity": ["band gap, least direct gap: G₀W₀ from HSE06"], "in_general": "One step of many-body perturbation theory corrects a starting functional's band edges for screened exchange and correlation. Excitons, phonons and spin–orbit coupling, which usually lower absorption edges, are left out. Started from r²SCAN it averaged 0.1 eV above 24 simple solids' measured gaps, and started from HSE06 0.3, scattering by 0.2. From r²SCAN, shallow filled d levels left gaps too narrow, by 1.4 eV in CuCl and 0.5 in ZnO, probably partly because our basis is incomplete. The DFT code calculates the quasiparticle levels. Our own scripts extrapolate them in plane waves and k-points, interpolate the corrections onto the crystal's denser bands, and for heavy atoms may estimate spin–orbit coupling from its effect in r²SCAN."}, "notes": ["G₀W₀ from HSE06, by the DFT code, on the structure that r²SCAN+rVV10 relaxed in the DFT code, with the screening's full dependence on frequency and without spin–orbit coupling or phonons."], "caution": "Some of these results are doubtful; see the notes after them.", "structure": {"cell": {"a": 4.218, "b": 14.363, "c": 7.337}, "sites": [["Ba", "2a", 0, 0.1015, 0], ["Ba", "2a", 0, 0.3911, 0.3221], ["Hg", "2b", 0.5, 0.142, 0.5035], ["Hg", "2b", 0.5, 0.3523, 0.8395], ["S", "2a", 0, 0.2234, 0.6155], ["S", "2b", 0.5, 0.0159, 0.2745], ["S", "2b", 0.5, 0.262, 0.1067], ["S", "2b", 0.5, 0.4688, 0.6142]], "relaxed_in": "r²SCAN+rVV10", "starting_structure": "a measured one from the Crystallography Open Database"}, "values": {"band_gap_by_G₀W₀_from_HSE06_in_eV": 2.43, "least_direct_gap_by_G₀W₀_from_HSE06_in_eV": 2.48, "excess_of_the_least_direct_gap_over_the_band_gap_by_G₀W₀_from_HSE06_in_eV": 0.05}, "notes_on_the_results": {"notes": ["Band gap by G₀W₀: 2.43 eV, indirect, from a point near k = (0.1, 0, 0) to the zone-boundary point k = (0, 0.5, 0). At their nearest, the two edges' k-points lie 0.26 Å⁻¹ apart. The least direct gap is 2.48 eV, at the zone-boundary point k = (0, 0.5, 0). Here k is in the reciprocal axes of the conventional cell.", "In HSE06, G₀W₀'s two edge states lie 1.97 eV apart. With bare exact exchange in place of HSE06's exchange and correlation they would lie 7.0 eV apart, so screening takes back 4.6 eV. The quasiparticles' weights Z are 0.78 at the top and 0.80 at the bottom.", "Convergence: 30 k-points, with the screening and the empty bands cut off at 100 eV, give an unconverged 2.41 eV. Extrapolating the mesh, from 18 and 30 points, changes that by −0.02 eV. Extrapolating the basis, by runs with harder PAW files and cutoffs of up to 260 eV on a coarser mesh, from r²SCAN, and by a remainder that is fitted to higher cutoffs in small cells, changes it by +0.04 eV. An edge lies between the mesh's points, where the correction is interpolated. The numerical error is about ±0.08 eV, mostly from interpolating between the mesh's k-points.", "Spin–orbit coupling changes r²SCAN's gap by under 0.02 eV."], "on_the_method": {"caveats": ["An edge lies between the mesh's points, where the correction is interpolated. The numerical error is about ±0.08 eV, mostly from interpolating between the mesh's k-points."], "uncertainty_of_the_calculation": {"band gap": "0.08 eV"}}}, "run_times": {"this_calculation": ["G₀W₀@HSE06 quasiparticle energies with their ground state (16 atoms, 18 k-points, 1,093 bands, 100 eV screening cutoff): 1.9 min on 16 vCPUs (AMD EPYC).", "G₀W₀@HSE06 quasiparticle energies with their ground state (16 atoms, 30 k-points, 1,093 bands, 100 eV screening cutoff): 6.2 min on 60 vCPUs (AMD EPYC).", "G₀W₀@r²SCAN quasiparticle energies with their ground state, 2 runs (16 atoms, 2 k-points): 22 s (1,093 bands, 100 eV screening cutoff) and 35 s (1,170 bands, 105 eV screening cutoff) on 4 vCPUs (AMD EPYC).", "G₀W₀@r²SCAN quasiparticle energies with their ground state (16 atoms, 2 k-points, 2,223 bands, 165 eV screening cutoff): 51 s on 16 vCPUs (AMD EPYC).", "G₀W₀@r²SCAN quasiparticle energies with their ground state (16 atoms, 2 k-points, 4,316 bands, 260 eV screening cutoff): 81 s on 60 vCPUs (AMD EPYC).", "r²SCAN+rVV10 single point with band energies (16 atoms, 24 k-points, bands at 15 k-points): 23 s on 4 vCPUs (AMD EPYC).", "r²SCAN single point, 2 runs (16 atoms): 15 s (24 k-points) and 32 s (84 k-points) on 4 vCPUs (AMD EPYC).", "r²SCAN single point with band energies (16 atoms, 24 k-points, bands at 44 k-points): 10 s on 16 vCPUs (AMD EPYC).", "r²SCAN single point with band energies, 3 runs (16 atoms, 24 k-points): from 18 s (bands at 8 k-points) to 18 s (bands at 2 k-points) on 4 vCPUs (AMD EPYC), summing to 54 s.", "r²SCAN+SOC single point with band energies (16 atoms, 24 k-points, with a search for the band edges over many further k-points): 35 s on 16 vCPUs (AMD EPYC).", "Together these used 8.6 vCPU-hours."]}}